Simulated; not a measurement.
{"formula": "Ba2GaNbO6", "space_group": "Fm-3m", "property": "point defect", "of": {"defect": "interstitial H"}, "method": {"name": "r²SCAN supercell at one k-point, searched from several starting structures in PBEsol, relaxed in VASP, given its energies by single points in our DFT code, corrected for its size, and set against HSE06's band edges", "program": "VASP 6.6.1 for the supercells' structures, with our DFT code for their energies, our DFT code for the band edges and the permittivity, and pydefect 0.10.1 for the correction", "known_error": "This sort of defect wasn't checked systematically, but donors' levels deeper than 0.1 eV were 0.4 eV from measured ones on average, and anion vacancies' 0.6 eV; formation energies were 0.5 eV off for Schottky and Frenkel pairs, nearly all in halides, and a like calculation of neutral oxygen vacancies was 0.8 eV off. All those tests but the oxygen vacancies' had VASP's energies for the supercells, and not our DFT code's. The cells weren't relaxed again in our DFT code, which would usually change the energies only slightly. A capture's relaxation and emission peak are more sensitive to that."}, "notes": ["Charges from +1 to −1 were calculated, in a supercell of 60 atoms whose images lie 9.9 Å apart. There, at one mean-value k-point, away from Γ, VASP relaxed ten defect structures with PBEsol, and then, with r²SCAN, the best at each charge that the defect held. A relaxation stops, often at its first step in the second functional, once it is predicted to gain under 4 meV more in the first or 8 meV in the second, and that gain is counted. One that runs out of steps may have up to 50 meV left. The size correction (after Kumagai and Oba) uses a static permittivity of 33.", "The remaining notes are on the crystal's structure and ground state.", "In a wide-gap oxide of Ti, V, Nb, Ta, Mo or W, the gap in r²SCAN is typically 0 to 15% below the measured edge of absorption, by our tests."], "caution": "Some of these results are doubtful; see the notes after them.", "structure": {"cell": {"a": 8.064}, "sites": [["Ba", "8c", 0.25, 0.25, 0.25], ["Ga", "4a", 0, 0, 0], ["Nb", "4b", 0.5, 0.5, 0.5], ["O", "24e", 0.2516, 0, 0]], "relaxed_in": "r²SCAN", "starting_structure": "a calculated one from the Alexandria database"}, "values": {"host_band_gap_eV": 4.81, "stable_charges": [1, 0, -1], "transition_levels": [{"charges": "+1/0", "above_valence_band_eV": 4.03, "below_conduction_band_eV": 0.78, "kind": "electron localised at the defect"}, {"charges": "0/-1", "above_valence_band_eV": null, "below_conduction_band_eV": null}], "formation_energy_with_fermi_level_at_valence_band_top_eV": {"+1": -1.48, "0": 2.55, "-1": 7.08}, "formation_energy_with_fermi_level_in_mid_gap_eV": 0.92, "growth_for_these_energies": {"favours_the_defect": "most", "chemical_potentials_from_elements_at_0_K_eV": {"H": -0.71}, "in_equilibrium_with": ["H₂ gas at 1000 K and 1 bar"]}, "unpaired_electrons": {"+1": 0, "0": 1, "-1": 0}, "capture_of_a_carrier": {"charge_before": 0, "captures": "hole", "zero_phonon_line_eV": 4.03, "relaxation_energy_eV": 0.89, "mean_phonon_energy_meV": 78, "huang_rhys_factor": 11.4, "classical_barrier_to_nonradiative_capture_eV": 2.76, "emission_peak_if_radiative_eV": 3.14, "emission_width_at_300_K_eV": 0.65}}, "ground_state": {"method": "r²SCAN", "program": "our DFT code", "energy_above_hull_meV_per_atom": 0, "magnetic_order": "none"}, "notes_on_the_results": {"notes": ["Aligned by the mean electrostatic potential, HSE06's valence-band top lies 0.77 eV below r²SCAN's, and its conduction-band bottom 0.34 eV above r²SCAN's, whose gap is 3.70 eV with the supercell's settings. Unless it is said below, a deep level stays put while those edges move, so its depth changes by that edge's shift.", "The formation energies and levels are from single points in our DFT code with r²SCAN, at the same k-point, on the structures that VASP relaxed: the perfect cell's and the defect's at charges of +1, 0 and −1, and also as the trapped electron distorts it. The elements' energies are our DFT code's too, as the chemical potentials are. The structures, the spins, the orbitals that decide which states count and the relaxation that follows a capture are VASP's. So are r²SCAN's own gap and band edges above, and the energy by which the perfect crystal traps a carrier, which therefore compares only roughly with the energies here.", "At the level (+1/0) the electron is localised on a single Nb (one with 6 O neighbours). Its energy is taken from the orbital that it fills, in the distorted cell with that orbital empty, since r²SCAN would spread it out, and moves with the conduction-band bottom from r²SCAN to HSE06. The level (0/−1) isn't settled, since if the localised electron comes out too deep, it comes out too near the conduction band. The crossing (+1/−1) doesn't depend on that, and lies 4.28 eV above the valence-band top.", "At a charge of +1, it has 1 O at 0.98 Å. At a charge of −1, it has 1 Nb at 1.73 Å, 2 O at 1.95 Å and 2 Ba at 2.33 Å. At a charge of 0 the defect has the localised electron. 76% of its orbital is on one Nb, with 12% in all on two O nearby. The Nb's 6 bonds to O, of 1.91 to 2.22 Å, change by between −0.02 and +0.11 Å.", "At a charge of 0 the defect can capture a hole from the valence-band top, which frees 4.03 eV. The atoms then move, by 1.7 amu^½ Å in mass-weighted distance, and give 0.89 eV to phonons, so the emission peaks at 3.14 eV. Of that relaxation, 0.35 eV is the correction for the cell's size, mostly for the ions' polarisation beyond it. The motion and its forces are only those within the cell. By the forces that set off that motion, the phonons' mean energy is 78 meV, and so the Huang–Rhys factor is 11. That makes the band 0.62 eV wide at half its height in the cold, and 0.65 eV at 300 K. The two states' parabolas cross 2.8 eV up, which is the classical barrier to capture without light. Any error in HSE06's gap passes into these energies. Stiff modes rule the phonons' mean energy, so the Huang–Rhys factor is a lower bound. The hole is taken from its band's edge, though by this method it first traps itself in this crystal, by 0.32 eV, which would lower the zero-phonon line by as much. In our tests in GaN, this method's emission peaks were 0.15 to 0.9 eV too low.", "By this method an electron also traps itself in the perfect crystal, by 0.55 eV, so no more than the rest of its depth binds it to the defect.", "These numbers aren't settled, and are only for information. Counted from the valence-band top, the runs put the level (0/−1) at 4.53 eV.", "H₂ is taken as no richer than at 1000 K and 1 bar, and all else is at 0 K. Steam and hydrogen's other gaseous compounds are counted only as solids at 0 K, so in a crystal that hydrogen reduces easily the true formation energy is higher. With the Fermi level less than 1.48 eV above the valence-band top its energy is below zero, so it would form until it had pushed the Fermi level back.", "The charge 0 is stable by only 0.25 eV, which is within this method's error, so it may not be stable at all. Only its likeliest places were calculated, so a lower one may have been missed. Only the nearest neighbours are listed, so longer bonds may be left out. In such a compound of Nb, HSE06's gap may be too wide as well as too narrow, and the levels' depths err with it. The edges' error also passes into the formation energies of charged states, and of those with a shallow or localised carrier."]}, "run_times": {"this_property": ["Our DFT code, r²SCAN single point (10 atoms, 4×4×4 k-mesh): 5 s on 4 vCPUs (Intel Xeon).", "Our DFT code, HSE06 single point with band energies (10 atoms, 4×4×4 k-mesh, bands at 1 k-point): 11 s on 16 vCPUs (AMD EPYC).", "Our DFT code, r²SCAN single point with band energies (10 atoms, 5×5×5 k-mesh, bands at 4 k-points): 5 s on 4 vCPUs (Intel Xeon).", "Our DFT code, r²SCAN DFPT Γ-point phonons, permittivity and Born charges with their ground state (10 atoms, 4×4×4 k-mesh, further k-points of its own for the field's response): 54 s on 4 vCPUs (Intel Xeon).", "pydefect, finite-size charge corrections, 15 runs: 2 to 3 s each on 4 vCPUs, summing to 36 s.", "Our DFT code, r²SCAN single point, 5 runs (1 k-point): from 15 s (61 atoms, charged cell) to 42 s (60 atoms) on 4 vCPUs (Intel Xeon), summing to 2.1 min.", "Our DFT code, r²SCAN single point with band energies (10 atoms, 5×5×5 k-mesh, bands at 16 k-points): 11 s on 4 vCPUs (Intel Xeon).", "Its runs, timed or not, include those on the perfect crystal, and any on an element, but not those behind its hull of competing phases."]}}